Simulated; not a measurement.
{"formula": "FeNi2Pd5", "space_group": "Pbam", "property": "magnetic ground state among collinear orders", "method": {"name": "r²SCAN", "program": "dft", "known_error": "On metals of V to Ni other than oxides and halides in our tests, it told rightly whether a magnet has a net moment or is an antiferromagnet in 82 of 96, made strong magnets' net moments 14% too large on average, and gave moments to 13 of 22 that have no magnetic order. Its competing phases and elements may have used any of our builds. Put on one zero, their energies agreed within 0.13 meV per atom in nine of ten, but about one magnetic run in fifty ended in another state."}, "notes": ["The moments are spins alone, and a site's is that within a sphere whose radius is about 0.4 of its atom's shortest bond.", "A label such as Pd1 counts that element's sites, in the structure's order.", "Moments that are too large can reverse the polarisation's sign, as they do in iron.", "r²SCAN puts the magnetic metals Cr, Fe and Co too low in energy beside many of their compounds, so one that has been made can seem unstable, most of all where that element is among its competing phases.", "In our tests r²SCAN made most magnetic metals' net moments too large, a few by over half. A weak moment can be several times too large, and even a large one may not be real."], "caution": "Some of these results are doubtful; see the notes after them.", "values": {"magnetic_order": "ferromagnetic", "kind_of_order_is_decided_in_this_method": true, "net_moment_μB_per_formula_unit": 6.69, "magnetisation_T": 0.71, "site_moments_μB": {"Fe": 3.48, "Ni": 0.97, "Pd1": 0.34, "Pd2": 0.29, "Pd3": 0.36}, "spin_polarisation_at_fermi_level_percent": -63, "list_of_orders": [{"order": "parallel spins", "energy_meV_per_magnetic_atom": 0}, {"order": "spins opposed in none of the Fe–Fe pairs at 3.83 Å, none at 5.34 Å and half at 5.97 Å", "energy_meV_per_magnetic_atom": 29}, {"order": "spins opposed in none of the Fe–Fe pairs at 3.83 Å, none at 5.34 Å and all at 5.97 Å", "energy_meV_per_magnetic_atom": 54}, {"order": "spins opposed in none of the Fe–Fe pairs at 3.83 Å, all at 5.34 Å and half at 5.97 Å", "energy_meV_per_magnetic_atom": 56}, {"order": "spins opposed in all of the Fe–Fe pairs at 3.83 Å, all at 5.34 Å and half at 5.97 Å", "energy_meV_per_magnetic_atom": 88}]}, "structure": {"cell": {"a": 5.333, "b": 10.682, "c": 3.837}, "sites": [["Fe", "2a", 0, 0, 0], ["Ni", "4h", 0.2369, 0.375, 0.5], ["Pd", "2c", 0, 0.5, 0], ["Pd", "4g", 0.0275, 0.7574, 0], ["Pd", "4h", 0.2292, 0.1183, 0.5]], "relaxed_in": "r²SCAN", "starting_structure": "a calculated one from the Alexandria database"}, "ground_state": {"method": "r²SCAN", "program": "dft", "energy_above_hull_meV_per_atom": 44}, "notes_on_the_results": {"notes": ["By their coarse meshes of k-points, the list's energies can be several meV off.", "The polarisation is averaged over about 0.1 eV, and is negative since it favours the minority spin.", "This is the lowest state found from ten collinear starts. The list's distances and energies, per Fe or Ni atom, are from rougher runs with fewer k-points, on the structure relaxed from parallel spins. With the two compared states relaxed and with the full k-points, the best other state of short period (spins opposed in none of the pairs at 3.83 Å, none at 5.34 Å and all at 5.97 Å) lies 53 meV per Fe or Ni atom higher. An order that turns over less often, as with two layers up and two down, or unevenly, as with one spin in four, lies closer to parallel spins, at +29 meV per Fe or Ni atom in the rougher runs, but isn't counted as the best other state. The list leaves out further states, from +95 up."]}}